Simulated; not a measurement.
{"formula": "Li8PbO6", "space_group": "R-3", "property": "electric field gradients and quadrupole couplings", "method": {"name": "r²SCAN", "program": "dft", "known_error": "In our tests on 74 crystals, 83 quadrupole couplings of various elements lay typically 10% from the measured ones, and within 25% four times in five, though small ones can be far off."}, "notes": ["The gradients are for atoms at rest. Vzz is the tensor's principal value of largest size. A coupling is the size of eQVzz/h, for the isotope's tabulated quadrupole moment Q (Stone, IAEA, INDC(NDS)-0833, 2021). A site's number counts its element's sites in the structure's order.", "Spin–orbit coupling is left out, which can move the gradients at and beside Pb. In our tests it moved some heavy elements' by next to nothing, and Bi's in Bi₂Se₃ by over half.", "We haven't compared a gradient at Pb with measurement, so the known error doesn't cover it.", "The remaining notes are on the crystal's structure and ground state.", "The gap in r²SCAN is typically 20 to 30% too narrow, by our tests."], "structure": {"cell": {"a": 5.521, "c": 15.626}, "sites": [["Li", "6c", 0, 0, 0.3491], ["Li", "18f", 0.0199, 0.3712, 0.8787], ["Pb", "3a", 0, 0, 0], ["O", "18f", 0.0083, 0.3559, 0.7507]], "relaxed_in": "r²SCAN", "starting_structure": "a measured one from the Crystallography Open Database"}, "values": {"sites": {"Li1": {"Vzz_1e21_V_per_m2": 0.072, "asymmetry": 0.0, "Vzz_axis": "along c", "isotope": "7Li", "quadrupole_coupling_size_MHz": 0.07, "highest_NQR_line_MHz": 0.035}, "Li2": {"Vzz_1e21_V_per_m2": -0.102, "asymmetry": 0.7, "Vzz_axis": "at 18° to its shortest bond (to O)", "isotope": "7Li", "quadrupole_coupling_size_MHz": 0.098, "highest_NQR_line_MHz": 0.053}, "Pb": {"Vzz_1e21_V_per_m2": -4.49, "asymmetry": 0.0}, "O": {"Vzz_1e21_V_per_m2": 6.51, "asymmetry": 0.12, "isotope": "17O", "quadrupole_coupling_size_MHz": 4.03, "highest_NQR_line_MHz": 1.21}}}, "ground_state": {"method": "r²SCAN", "program": "dft", "energy_above_hull_meV_per_atom": 0, "magnetic_order": "none"}, "run_times": {"this_property": ["r²SCAN single point with electric field gradients (15 atoms, 320 k-points): 7 s on 4 vCPUs (AMD EPYC)."]}}